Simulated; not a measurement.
{"formula": "Sr3Ag7In2", "space_group": "R-3m", "property": "Bader charges", "method": {"name": "r²SCAN, with Bader's analysis of the density", "program": "our DFT code", "known_error": "In our tests on over 100 crystals, our DFT code's and VASP's mean charges of an element differed by 0.01 e in the median, and by about 0.3 e at most, in perchlorates, where our DFT code's match a calculation with all the electrons."}, "notes": ["A Bader charge is not an oxidation state: in a salt it's usually smaller, and in an alloy it also counts how the atoms share the space.", "Our own script averages the atoms' charges, and gives any maximum of the density on a bond between two like atoms of a non-metal or metalloid to those atoms.", "Electrons between the atoms, as in an electride, count as an atom's unless the density has a maximum there."], "values": {"mean_charges_e": {"Sr": 1.33, "Ag": -0.56, "In": -0.05}, "mean_basin_volumes_Å3": {"Sr": 20.7, "Ag": 24.9, "In": 24.1}}, "structure": {"cell": {"a": 5.911, "c": 28.219}, "sites": [["Sr", "3a", 0, 0, 0], ["Sr", "6c", 0, 0, 0.1422], ["Ag", "3b", 0, 0, 0.5], ["Ag", "18h", 0.167, 0.833, 0.2494], ["In", "6c", 0, 0, 0.3318]], "relaxed_in": "r²SCAN", "starting_structure": "a calculated one from the Alexandria database"}, "ground_state": {"method": "r²SCAN", "program": "our DFT code", "energy_above_hull_meV_per_atom": 82, "magnetic_order": "none"}, "run_times": {"this_property": ["Our DFT code, r²SCAN single point with Bader charges (12 atoms, 338 k-points): 40 s on 4 vCPUs (Intel Xeon)."]}}